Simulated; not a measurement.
{"film": "amorphous In₂O₃", "defect": "an oxygen vacancy", "method": "Plane-wave PAW DFT in VASP 6.6.1, with the potentials In_d, Ga_d_GW, Zn, O and H, at 450 eV, in a periodic amorphous cell of about 72 metal atoms, made self-consistent at the one k-point (¼, ¼, ¼). Each run begins with a rough one in PBEsol, which in a charged cell gives a BRMIX warning, as it starts from neutral atoms. Every run is a single point at a structure that r²SCAN relaxed in our DFT code, in a cell that a learned potential had quenched. A defect's structure is a minimum from a search about one site. It needn't be the lowest there, nor its charge the stable one. The cell has one defect for about 100 O, and a uniform background cancels any charge. Its O are matched to the perfect film's by the least movement, which also names any vacant site, and a distance from the defect is from the nearest of that site and its H. r²SCAN and LAK are meta-GGAs, and HSE06 is a screened hybrid. A quadrupole coupling, as NMR sees it, is C_Q = eQV_zz/h, where V_zz is the largest principal value in size of the electric field gradient at the nucleus, with the atoms at rest and no spin. η is that tensor's asymmetry, from 0 to 1, and near 1 the sign of C_Q means little. Q is 2.85783 for ²H, −25.58 for ¹⁷O, 772 for ¹¹⁵In, 107 for ⁷¹Ga and 122 for ⁶⁷Zn, in mb (Pyykkö, Mol. Phys. 116, 1328, 2018), the last good to 8%. The cores are frozen, so their polarisation is left out. The atoms described are any H, any hydroxyl's O, the nearest metal to any H on metal and, where electrons are trapped, the nearby metal or pair of metals whose spheres gain most s electrons in r²SCAN. Beside an H, those must also match the metals that hold the electrons in our DFT code. If that leaves no O or no metal, the most changed one is added, which is that within 4 Å whose 1s level the defect moves most, up or down. In, Ga and Zn count as bonded to O within 2.65, 2.35 and 2.5 Å, and to H within 2.45, 2.2 and 2.25, and H to O within 1.3.", "film's_making": "The film is modelled by 7 cubic, periodic and stoichiometric cells of 180 atoms, with no surface and no hydrogen of their own. A learned potential cooled each from a melt, at 30 K/ps from 1,900 to 700 K, at no pressure. Most compositions were cooled more slowly, but those like this one then tend to crystallise. 5 more of this film's cells were dropped for beginning to crystallise. r²SCAN relaxed the cells to zero pressure, though a cube keeps a shear stress of about 1 GPa, and aged them: it put a vacancy (neutral, and +2) or a proton at each O, or a hydride beside each metal atom, relaxed, undid that and relaxed again, and kept any form that was over 0.04 eV lower with no O–O or metal–metal bond. A wider search can still find lower ones. A sputtered or ALD film isn't made so, and its structure may differ.", "known_errors": "Against PySCF's r²SCAN with all electrons in 11 small molecules, the gradients at In, Ga and Zn were on average 10 to 12% too small with the usual potentials, and 2 to 4% with semicore ones, which free the next s and p shells. With either they were about 4% too small at O, and 3% too large at H. In four cells of amorphous InGaZnO₄, semicore potentials raised In's by 10%, Ga's by 9% and Zn's by 4%. No value here is corrected for that. In five defects' cells with the usual potentials, a cutoff of 600 eV or four k-points moved an element's in r²SCAN by under 1% on average. No larger cell was tried, and no second code has repeated a film.", "lab_check": "Against seven measured couplings of Zn, Ga and O in crystalline oxides and hydroxides, r²SCAN's median miss was 20%, which misses our bar of 15%, LAK's 20% and HSE06's 18%. r²SCAN's were 20 to 26% too small at three Ga, 43% at the one Zn, and up to 17% too large at three O. With semicore potentials, which we tried afterwards, its median miss was 18%. We found none at In or H, or in a film.", "series": "Quadrupole couplings: oxygen vacancies in amorphous In₂O₃", "cell": {"name": "cell 1, site 115", "atoms_with_no_defect": "In72 O108", "side_Å": 13.46, "film's_density_g/cm³": 6.77}, "charge": "0", "metals_about_the_vacant_site_in_the_perfect_film": "In3", "atoms_within_4_Å_of_the_defect_or_described_below,_by_their_numbers_in_this_cell,_xyz_in_Å": "the vacant site: 0.00 0.00 0.00; In 50: 0.46 -1.56 0.66; In 6: 1.25 1.19 0.60; In 37: -0.63 0.78 -2.26; O 157: 0.57 2.15 -1.24; O 91: -0.73 -3.07 -0.18; O 78: 0.15 2.97 1.31; O 106: -1.29 -1.05 -2.83; O 146: -0.58 -2.19 2.44; O 129: 2.39 -2.33 -0.19; O 147: 0.07 0.76 3.27; O 173: 2.22 -1.17 2.29; In 38: -1.43 1.85 2.47; O 138: 3.31 0.89 -0.02; O 126: -2.28 1.89 -1.76; O 166: -2.64 2.45 0.83; In 67: -1.08 3.53 -0.44; O 124: 2.51 1.97 2.27", "about_this_form": ["The perfect film here is a lower form of the cell, to which the search for this defect led."], "nuclei": [{"nucleus": "¹⁷O of atom 157", "is": "the most changed O within 4 Å", "neighbours_(and_how_many_O_each_metal_has)": "In at 2.08 Å (4 O), In at 2.19 Å (4 O), In at 2.24 Å (5 O), In at 2.29 Å (7 O)", "from_the_defect_Å": 2.55, "in_the_perfect_film": "In at 2.16 Å (5 O), In at 2.16 Å (5 O), In at 2.17 Å (5 O), In at 2.24 Å (7 O)", "moved_from_there_Å": 0.18, "in_the_perfect_film_in_r²SCAN": {"C_Q_MHz": -2.72, "η": 0.66}, "C_Q_MHz": {"r²SCAN": -3.37, "LAK": -3.13, "HSE06": -3.56}, "η": {"r²SCAN": 0.52, "LAK": 0.53, "HSE06": 0.5}}, {"nucleus": "¹¹⁵In of atom 50", "is": "a metal with a share of the trapped electrons", "neighbours": "O at 2.10, 2.16, 2.25 and 2.43 Å; nearest metal In at 2.86 Å", "from_the_defect_Å": 1.75, "in_the_perfect_film": "O at 2.07, 2.07, 2.12, 2.17 and 2.29 Å; nearest metal In at 3.07 Å", "moved_from_there_Å": 0.31, "s_electrons_gained_in_r²SCAN": 0.11, "in_the_perfect_film_in_r²SCAN": {"C_Q_MHz": -109, "η": 0.77}, "C_Q_MHz": {"r²SCAN": -250, "LAK": -257, "HSE06": -266}, "η": {"r²SCAN": 0.66, "LAK": 0.61, "HSE06": 0.65}}, {"nucleus": "¹¹⁵In of atom 6", "is": "a metal with a share of the trapped electrons", "neighbours": "O at 2.18, 2.19, 2.20 and 2.23 Å; nearest metal In at 2.86 Å", "from_the_defect_Å": 1.82, "in_the_perfect_film": "O at 2.07, 2.12, 2.15, 2.16 and 2.18 Å; nearest metal In at 3.19 Å", "moved_from_there_Å": 0.3, "s_electrons_gained_in_r²SCAN": 0.08, "in_the_perfect_film_in_r²SCAN": {"C_Q_MHz": 244, "η": 0.43}, "C_Q_MHz": {"r²SCAN": 140, "LAK": 143, "HSE06": 148}, "η": {"r²SCAN": 0.71, "LAK": 0.85, "HSE06": 0.77}}], "other_atoms_within_4_Å": {"columns": "the atom (and its neighbours), its distance from the defect in Å, C_Q in MHz in the perfect film in r²SCAN, the same here in r²SCAN, LAK and HSE06, and η here in r²SCAN", "rows": ["In 37 (4 O, was 5 O) 2.48 -173 345 338 364 0.59", "O 91 (In3) 3.16 5.53 5.74 5.27 6.06 0.28", "O 78 (In4) 3.25 -2.41 -2.37 -2.29 -2.44 0.51", "O 106 (In3) 3.28 4.16 4.26 3.96 4.49 0.63", "O 146 (In4, was In3) 3.33 4.19 3.62 3.30 3.85 0.65", "O 129 (In4) 3.34 -2.53 -1.88 -1.71 -2.02 0.26", "O 147 (In3) 3.36 4.82 4.59 4.20 4.88 0.67", "O 173 (In4) 3.40 3.05 3.22 2.99 3.48 0.22", "In 38 (5 O) 3.40 -290 -260 -258 -276 0.33", "O 138 (In4) 3.43 -2.71 -2.86 -2.71 -2.92 0.33", "O 126 (In4) 3.45 2.46 -2.45 -2.21 -2.62 0.91", "O 166 (In4) 3.70 -2.12 2.00 1.91 2.05 0.91", "In 67 (7 O) 3.72 -92 -86 -85 -90 0.56", "O 124 (In4) 3.91 -1.47 -1.84 -1.72 -1.95 0.64"]}, "run_times": ["r²SCAN ground state, with core levels and field gradients, in VASP, 2 runs (179 to 180 atoms): 464 to 645 s each on 16 vCPUs (AMD EPYC, Intel Xeon).", "LAK ground state, with core levels and field gradients, in VASP (179 atoms): 597 s on 16 vCPUs (AMD EPYC).", "HSE06 ground state, with core levels and field gradients, in VASP (179 atoms): 3,331 s on 16 vCPUs (AMD EPYC)."]}